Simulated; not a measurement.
{"formula": "ZnGa2Te4", "space_group": "I-4", "property": "large polarons", "method": {"name": "r²SCAN+rVV10, by Fröhlich's model and Feynman's solution of it, from the band masses, the Born charges and the vibrations at Γ, with the response to a field in r²SCAN", "program": "dft", "known_error": "In our tests on six simple semiconductors and halides, the electrons' coupling lay within 20% of the value that follows from measurements in five (listed by Devreese, arXiv:cond-mat/0004497) and was half of it in CuCl (whose measured phonon we took from memory), and holes, edges of d or f bands and compounds of Pb, Bi or Po weren't tested."}, "notes": ["Spin–orbit coupling is left out. Where the edge is made of the p, d or f levels of Te, it can change a mass severalfold, and the other values change with the mass.", "Masses are in electron masses, at the polar phonons' energy from each band edge, and α is the Fröhlich coupling. The model leaves out short-range forces, which can trap a carrier whatever its α.", "Here k is in the reciprocal vectors of the cell that is given.", "The remaining notes are on the crystal's structure and ground state.", "The gap in r²SCAN+rVV10 is typically 20 to 30% too narrow, by our tests.", "With spin–orbit coupling a gap in r²SCAN+rVV10 is usually too narrow, so it needn't be nearer the real one than the gap without."], "caution": "Some of these results are doubtful; see the notes after them.", "values": {"electron_frohlich_coupling": 0.341, "electron_polaron_binding_meV": 8.3, "electron_polaron_mass_m_e": 0.37, "hole_frohlich_coupling": 0.381, "hole_polaron_binding_meV": 9.3, "hole_polaron_mass_m_e": 0.43, "mean_longitudinal_polar_phonon_meV": 24}, "structure": {"cell": {"a": 5.971, "c": 11.811}, "sites": [["Zn", "2a", 0, 0, 0], ["Ga", "2b", 0, 0, 0.5], ["Ga", "2c", 0, 0.5, 0.25], ["Te", "8g", 0.2327, 0.2645, 0.6335]], "relaxed_in": "r²SCAN+rVV10", "starting_structure": "a calculated one from the Materials Project"}, "ground_state": {"method": "r²SCAN+rVV10", "program": "dft", "energy_above_hull_meV_per_atom": 0, "magnetic_order": "none"}, "notes_on_the_results": {"notes": ["ε∞ is 9.07 and ε₀ is 11.6, and 1/ε∞ − 1/ε₀, as a mean over directions, is 0.0242. The longitudinal polar modes that screen most lie between 21 and 28 meV.", "Electrons, at the zone-boundary point k = (0, 0, 1): the conductivity mass is 0.35, and α uses ⟨√m⟩² = 0.35. Summed over the polar modes, α is 0.34, and with a mean phonon of 24 meV the length √(ħ/2mω) is 21.2 Å. The polaron is bound by 8.3 meV, and its mass is 0.37. Another valley at the zone-boundary point k = (0.5, 0.5, 0), 0.11 eV further from the gap, is left out.", "Holes, at Γ: the conductivity mass is 0.40, and α uses ⟨√m⟩² = 0.44, over 2 bands. Summed over the polar modes, α is 0.38, and with a mean phonon of 24 meV the length √(ħ/2mω) is 19.0 Å. The polaron is bound by 9.3 meV, and its mass is 0.43. With the band's anisotropy, the coupling is taken to add to the polaron's mass as α = 0.42 would in a round band. By direction and band, the masses run from about 0.10 to 2.1 or more, so one mass stands for them only roughly.", "With so narrow a calculated gap, ε∞ and a light band's mass can be far off, and the polarons' values with them."]}, "run_times": {"this_property": ["r²SCAN+rVV10 finite-difference Γ-point phonons with their ground state (7 atoms, 75 k-points): 44 s on 16 vCPUs (AMD EPYC).", "r²SCAN DFPT permittivity and Born charges with their ground state (7 atoms, 75 k-points, 7×7×7 k-mesh for the density and further k-points of its own for the field's response): 2.4 min on 4 vCPUs (Intel Xeon 6975P-C).", "r²SCAN+rVV10 single point with band energies, 5 runs (7 atoms, 4×4×4 k-mesh): from 7 s (bands at 5 k-points) to 15 s (bands at 49 k-points) on 4 vCPUs (AMD EPYC), summing to 56 s.", "Together these used 25 vCPU-minutes."]}}